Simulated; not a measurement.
{"formula": "Ac3AgCo2O9", "space_group": "Cc", "property": "magnetic ground state among collinear orders", "method": {"name": "r²SCAN+U (U = 2.3 eV on Co)", "program": "dft", "known_error": "On oxides and halides with a U in our tests, it told rightly whether a magnet has a net moment or is an antiferromagnet in 158 of 184, missed measured ordered moments by 0.3 μB on average, and gave an order to 10 of 11 that really have none."}, "notes": ["The moments are spins alone, and a site's is that within a sphere whose radius is about 0.4 of its atom's shortest bond.", "A label such as Co2 counts that element's sites, in the structure's order.", "The values with spin–orbit coupling rest on a further run, with no atom moved and the spins started along c. All the others leave it out.", "With a U, an order of the d orbitals can distort a crystal far more than it really does."], "caution": "Some of these results are doubtful; see the notes after them.", "values": {"magnetic_order": "antiferromagnetic", "kind_of_order_is_decided_in_this_method": true, "net_moment_μB_per_formula_unit": 0.0, "site_moments_μB": {"Ag": [0.56, -0.56], "Co2": [2.77, -2.77], "Co1": [0.29, -0.29], "O6": [0.06, -0.06], "O5": [0.13, -0.13], "O1": [0.06, -0.06], "O4": [0.09, -0.09], "O7": [0.11, -0.11], "O8": [0.09, -0.09], "O2": [0.14, -0.14], "O3": [0.1, -0.1]}, "with_spin_orbit": {"sizes_of_spin_moments_μB": {"Ag": 0.56, "Co": {"from": 0.29, "to": 2.77}}}, "without_it_on_the_same_k_points": {"sizes_of_spin_moments_μB": {"Ag": 0.56, "Co": {"from": 0.29, "to": 2.77}}}}, "structure": {"cell": {"a": 9.663, "b": 5.681, "c": 13.957, "beta": 91.39}, "sites": [["Ag", "4a", 0, 0.004, 0], ["Co", "4a", 0.1672, 0.4919, 0.6662], ["Co", "4a", 0.3323, 0.0036, 0.3277], ["Ac", "4a", 0.1661, 0.4994, 0.4107], ["Ac", "4a", 0.3356, 0.0119, 0.0843], ["Ac", "4a", 0.498, 0.4906, 0.7487], ["O", "4a", 0.0052, 0.4566, 0.2467], ["O", "4a", 0.0732, 0.2279, 0.6095], ["O", "4a", 0.0981, 0.3067, 0.0666], ["O", "4a", 0.1713, 0.0485, 0.4094], ["O", "4a", 0.2443, 0.2636, 0.7639], ["O", "4a", 0.2591, 0.2416, 0.2302], ["O", "4a", 0.3251, 0.4278, 0.5894], ["O", "4a", 0.4061, 0.2189, 0.9254], ["O", "4a", 0.4206, 0.2578, 0.3922]], "relaxed_in": "r²SCAN+U (U = 2.3 eV on Co)", "starting_structure": "a calculated one from the Alexandria database"}, "ground_state": {"method": "r²SCAN+U", "program": "dft", "energy_above_hull_meV_per_atom": 54}, "notes_on_the_results": {"notes": ["By their coarse meshes of k-points, the list's energies can be several meV off.", "The runs in the list of orders had another structure, spin state or filling of the orbitals than the ground state, so their energies don't measure the coupling of its spins.", "The crystal's relaxation began in space group P-3m1 with 15 atoms in the primitive cell, and didn't keep that symmetry.", "Spins are opposed in all of the Ag–Co2 pairs at 4.01 Å and in all at 4.06 Å. The spins form alternating (1 1 −1) layers, 2.4 Å apart. The pairs that O bridges at over 140° are Co–O–Co at 3.92 to 3.99 Å (164 to 165°), all parallel; and Ag–O–Co at 3.97 to 4.07 Å (158 to 166°), half opposed.", "This is the lowest state found from 20 collinear starts. The list's distances and energies, per magnetic atom, are from rougher runs with fewer k-points, on one structure from earlier in the search, far from the final one. With the two compared states relaxed and with the full k-points, this state lies 19.9 meV per magnetic atom below the state whose large Co spins are parallel. The list leaves out further states, from +85 up. In the list, the state at 0 is a metal. The atoms that count as magnetic here are all of the Ag and half of the Co.", "Parallel spins gain 104 meV per magnetic atom by a distortion that changes the crystal's symmetry, to which an opposed order led, and the comparison allows for that.", "The electrons with a U may settle in several states, and this is the lowest that a search found in this cell. The orbitals with a U have less symmetry than the starting structure, and the atoms were free to follow. A run that starts from free atoms' orbitals, with high parallel spins, ends instead in a metal. That lies 14 meV per atom above the lowest state that a search of the orbitals finds, with both on a starting guess that a learned potential had relaxed and DFT hadn't.", "The crystal has moments on Ag, which has no U, and in our tests on such compounds the gap in r²SCAN+U was typically a third of HSE06's."]}}